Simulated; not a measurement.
{"formula": "SrTe", "space_group": "Fm-3m", "property": "relaxed structure and ground state", "method": {"name": "rVV10", "program": "VASP 6.6.1", "in_general": "The crystal is relaxed with density functional theory in VASP, a plane-wave PAW code, using rVV10, a nonlocal van der Waals functional, with spin. DFT starts from a learned potential's guess (PET-MAD or PET-OMat) where that lies near the starting structure, and from the starting structure too where the guess goes far. A few collinear magnetic orders are tried wherever a moment survives, and the relaxation keeps the starting symmetry unless such an order lowers it. All this is at 0 K, for perfectly ordered crystals, without zero-point energy, spin–orbit coupling or a Hubbard U. VASP gives the energies, forces and stresses, and our own optimiser moves the atoms and the cell, with the stress corrected for the finite cutoff.", "caveats": ["Spin–orbit coupling, which is left out, may narrow this gap. In our tests on 257 tellurides, pooled over methods from PBE and r²SCAN to hybrids and G₀W₀, it took 0.2 eV off the gap in the median, and up to 0.6."]}, "values": {"volume_Å3_per_atom": 38.0, "density_g_per_cm3": 4.7, "formation_energy_eV_per_atom": -1.762, "band_gap_eV": 1.69, "least_direct_gap_eV": 2.41, "magnetic_order": "none"}, "structure": {"cell": {"a": 6.724}, "sites": [["Sr", "4a", 0, 0, 0], ["Te", "4b", 0.5, 0.5, 0.5]], "relaxed_in": "rVV10", "starting_structure": "a calculated one from the Materials Project", "before_relaxation": {"space_group": "Fm-3m", "cell": {"a": 6.712}, "sites": [["Sr", "4a", 0, 0, 0], ["Te", "4b", 0.5, 0.5, 0.5]]}}, "notes_on_the_results": {"notes": ["Relaxed SrTe: space group Fm-3m, 2 atoms in the primitive cell, 38.00 Å³ per atom, 4.70 g/cm³", "Neighbours: Sr has 6 Te at 3.36 Å [SrTe₆ octahedron]. Te has 6 Sr at 3.36 Å.", "Formation energy: −1.762 eV per atom, from fcc Sr (space group Fm-3m) and trigonal Te (space group P3_121).", "Magnetism: no moments survive from a start with parallel spins.", "Band gap (rVV10): 1.69 eV, indirect, from Γ to X. The least direct gap is 2.41 eV, at X. Spin–orbit coupling, which is left out, may narrow this gap. In our tests on 257 tellurides, pooled over methods from PBE and r²SCAN to hybrids and G₀W₀, it took 0.2 eV off the gap in the median, and up to 0.6."]}, "run_times": {"this_calculation": ["VASP, rVV10 single point (2 atoms, 4×4×4 k-mesh, spin-polarised, light settings): 16 s on 16 vCPUs (Intel Xeon).", "The learned potential PET-OMat, finite-difference Hessian to precondition DFT's relaxation, 2 runs (2 atoms): 9 s each on 4 vCPUs (AMD EPYC).", "VASP, rVV10 relaxation, 2 runs (2 atoms, 3 steps): 46 s (4×4×4 k-mesh) and 52 s (7×7×7 k-mesh) on 16 vCPUs (Intel Xeon).", "VASP, rVV10 single point with band energies (2 atoms, 5×5×5 k-mesh, bands at 66 k-points): 78 s on 16 vCPUs (AMD EPYC).", "Together these used 52 vCPU-minutes."]}}